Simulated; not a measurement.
{"formula": "C20H14O4", "space_group": "P-1", "property": "electric field gradients and quadrupole couplings", "method": {"name": "r²SCAN+rVV10", "program": "dft", "known_error": "In our tests on 74 crystals, 83 quadrupole couplings of various elements lay typically 10% from the measured ones, and within 25% four times in five, though small ones can be far off."}, "notes": ["The gradients are for atoms at rest. Vzz is the tensor's principal value of largest size. A coupling is the size of eQVzz/h, for the isotope's tabulated quadrupole moment Q (Stone, IAEA, INDC(NDS)-0833, 2021). A site's number counts its element's sites in the structure's order.", "Our tests had no ²H. Where water or a CH₃, NH₃ or NH₄ group turns, a measured coupling is an average, and can be far smaller.", "The remaining notes are on the crystal's structure and ground state.", "In a crystal of molecules, the gap in r²SCAN+rVV10 was typically 35 to 45% narrower than by G₀W₀ in our tests."], "caution": "The crystal's structure or ground state is in some doubt; see the notes after the results.", "structure": {"cell": {"a": 7.427, "b": 7.882, "c": 12.426, "alpha": 77.15, "beta": 79.18, "gamma": 83.55}, "sites": [["C", "2i", 0.1208, 0.2964, 0.008], ["C", "2i", 0.1177, 0.2903, 0.8982], ["C", "2i", 0.041, 0.7826, 0.2422], ["C", "2i", 0.0329, 0.7707, 0.1313], ["C", "2i", 0.031, 0.7594, 0.9102], ["C", "2i", 0.1396, 0.6979, 0.5832], ["C", "2i", 0.1416, 0.7077, 0.4662], ["C", "2i", 0.2825, 0.3601, 0.0394], ["C", "2i", 0.1924, 0.8501, 0.3856], ["C", "2i", 0.1871, 0.8461, 0.2682], ["C", "2i", 0.1814, 0.8258, 0.0476], ["C", "2i", 0.2532, 0.9827, 0.5334], ["C", "2i", 0.2472, 0.9978, 0.4193], ["C", "2i", 0.1814, 0.8214, 0.9366], ["C", "2i", 0.3176, 0.1129, 0.5718], ["C", "2i", 0.3004, 0.1528, 0.3456], ["C", "2i", 0.3723, 0.2627, 0.4959], ["C", "2i", 0.3656, 0.2849, 0.3817], ["C", "2i", 0.3476, 0.8853, 0.1824], ["C", "2i", 0.4373, 0.4419, 0.2987], ["H", "2i", 0.0724, 0.261, 0.6926], ["H", "2i", 0.1027, 0.593, 0.4442], ["H", "2i", 0.0323, 0.751, 0.824], ["H", "2i", 0.2377, 0.4325, 0.1062], ["H", "2i", 0.2315, 0.3327, 0.8326], ["H", "2i", 0.3583, 0.4453, -0.0321], ["H", "2i", 0.3788, 0.251, 0.0681], ["H", "2i", 0.3304, 0.0929, 0.6592], ["H", "2i", 0.2942, 0.168, 0.2577], ["H", "2i", 0.297, 0.8672, 0.8734], ["H", "2i", 0.3393, 0.4995, 0.243], ["H", "2i", 0.4238, 0.3642, 0.5257], ["H", "2i", 0.434, 0.5947, 0.753], ["H", "2i", 0.4656, 0.5421, 0.34], ["O", "2i", 0.0937, 0.5758, 0.659], ["O", "2i", 0.1988, 0.8389, 0.6119], ["O", "2i", 0.3322, 0.8802, 0.0745], ["O", "2i", 0.5036, 0.0838, 0.8023]], "relaxed_in": "r²SCAN+rVV10", "starting_structure": "a measured one from the Crystallography Open Database"}, "values": {"sites": {"C1": {"Vzz_1e21_V_per_m2": 2.76, "asymmetry": 0.3}, "C2": {"Vzz_1e21_V_per_m2": 2.88, "asymmetry": 0.26}, "C3": {"Vzz_1e21_V_per_m2": 4.46, "asymmetry": 0.09}, "C4": {"Vzz_1e21_V_per_m2": 2.08, "asymmetry": 0.27}, "C5": {"Vzz_1e21_V_per_m2": 3.28, "asymmetry": 0.02}, "C6": {"Vzz_1e21_V_per_m2": -3.71, "asymmetry": 0.34}, "C7": {"Vzz_1e21_V_per_m2": 1.8, "asymmetry": 0.64}, "C8": {"Vzz_1e21_V_per_m2": 0.67, "asymmetry": 0.27}, "C9": {"Vzz_1e21_V_per_m2": 3.58, "asymmetry": 0.37}, "C10": {"Vzz_1e21_V_per_m2": -1.36, "asymmetry": 0.61}, "C11": {"Vzz_1e21_V_per_m2": -3.87, "asymmetry": 0.41}, "C12": {"Vzz_1e21_V_per_m2": -3.71, "asymmetry": 0.46}, "C13": {"Vzz_1e21_V_per_m2": 1.84, "asymmetry": 0.44}, "C14": {"Vzz_1e21_V_per_m2": 2.46, "asymmetry": 0.31}, "C15": {"Vzz_1e21_V_per_m2": 2.44, "asymmetry": 0.27}, "C16": {"Vzz_1e21_V_per_m2": 2.68, "asymmetry": 0.24}, "C17": {"Vzz_1e21_V_per_m2": 2.85, "asymmetry": 0.19}, "C18": {"Vzz_1e21_V_per_m2": 2.72, "asymmetry": 0.28}, "C19": {"Vzz_1e21_V_per_m2": -3.48, "asymmetry": 0.36}, "C20": {"Vzz_1e21_V_per_m2": 0.73, "asymmetry": 0.08}, "H1": {"Vzz_1e21_V_per_m2": 2.81, "asymmetry": 0.05, "isotope": "2H", "quadrupole_coupling_size_MHz": 0.194, "highest_NQR_line_MHz": 0.148}, "H2": {"Vzz_1e21_V_per_m2": 2.82, "asymmetry": 0.09, "isotope": "2H", "quadrupole_coupling_size_MHz": 0.195, "highest_NQR_line_MHz": 0.15}, "H3": {"Vzz_1e21_V_per_m2": 2.78, "asymmetry": 0.07, "isotope": "2H", "quadrupole_coupling_size_MHz": 0.192, "highest_NQR_line_MHz": 0.147}, "H4": {"Vzz_1e21_V_per_m2": 2.82, "asymmetry": 0.03, "isotope": "2H", "quadrupole_coupling_size_MHz": 0.195, "highest_NQR_line_MHz": 0.147}, "H5": {"Vzz_1e21_V_per_m2": 2.87, "asymmetry": 0.09, "isotope": "2H", "quadrupole_coupling_size_MHz": 0.198, "highest_NQR_line_MHz": 0.153}, "H6": {"Vzz_1e21_V_per_m2": 2.82, "asymmetry": 0.04, "isotope": "2H", "quadrupole_coupling_size_MHz": 0.195, "highest_NQR_line_MHz": 0.148}, "H7": {"Vzz_1e21_V_per_m2": 2.75, "asymmetry": 0.02, "isotope": "2H", "quadrupole_coupling_size_MHz": 0.19, "highest_NQR_line_MHz": 0.144}, "H8": {"Vzz_1e21_V_per_m2": 2.79, "asymmetry": 0.06, "isotope": "2H", "quadrupole_coupling_size_MHz": 0.193, "highest_NQR_line_MHz": 0.148}, "H9": {"Vzz_1e21_V_per_m2": 2.91, "asymmetry": 0.08, "isotope": "2H", "quadrupole_coupling_size_MHz": 0.201, "highest_NQR_line_MHz": 0.155}, "H10": {"Vzz_1e21_V_per_m2": 2.82, "asymmetry": 0.06, "isotope": "2H", "quadrupole_coupling_size_MHz": 0.195, "highest_NQR_line_MHz": 0.149}, "H11": {"Vzz_1e21_V_per_m2": 2.82, "asymmetry": 0.03, "isotope": "2H", "quadrupole_coupling_size_MHz": 0.195, "highest_NQR_line_MHz": 0.148}, "H12": {"Vzz_1e21_V_per_m2": 2.89, "asymmetry": 0.07, "isotope": "2H", "quadrupole_coupling_size_MHz": 0.2, "highest_NQR_line_MHz": 0.153}, "H13": {"Vzz_1e21_V_per_m2": 2.75, "asymmetry": 0.03, "isotope": "2H", "quadrupole_coupling_size_MHz": 0.19, "highest_NQR_line_MHz": 0.144}, "H14": {"Vzz_1e21_V_per_m2": 2.83, "asymmetry": 0.04, "isotope": "2H", "quadrupole_coupling_size_MHz": 0.196, "highest_NQR_line_MHz": 0.149}, "O1": {"Vzz_1e21_V_per_m2": -14.0, "asymmetry": 0.16, "Vzz_axis": "at 88° to its shortest bond (to C)", "isotope": "17O", "quadrupole_coupling_size_MHz": 8.68, "highest_NQR_line_MHz": 2.59}, "O2": {"Vzz_1e21_V_per_m2": 14.9, "asymmetry": 0.14, "Vzz_axis": "at 27° to its shortest bond (to C)", "isotope": "17O", "quadrupole_coupling_size_MHz": 9.25, "highest_NQR_line_MHz": 2.76}, "O3": {"Vzz_1e21_V_per_m2": 15.2, "asymmetry": 0.1, "Vzz_axis": "at 28° to its shortest bond (to C)", "isotope": "17O", "quadrupole_coupling_size_MHz": 9.43, "highest_NQR_line_MHz": 2.82}, "O4": {"Vzz_1e21_V_per_m2": -14.4, "asymmetry": 0.17, "Vzz_axis": "at 89° to its shortest bond (to C)", "isotope": "17O", "quadrupole_coupling_size_MHz": 8.88, "highest_NQR_line_MHz": 2.65}}}, "ground_state": {"method": "r²SCAN+rVV10", "program": "dft", "energy_above_hull_meV_per_atom": 202, "magnetic_order": "none"}, "notes_on_the_results": {"notes": ["By Löwdin's projections, O2's p orbital along the axis of Vzz holds 1.27 electrons, and the two across it 1.70 each on average; O3's p orbital along the axis of Vzz holds 1.27 electrons, and the two across it 1.69 each on average; O4's p orbital along the axis of Vzz holds 1.81 electrons, and the two across it 1.48 each on average. These counts move charge from anions to cations, so they compare only between sites with like neighbours, and to about 0.03 electron. In our tests such counts followed large changes of a gradient, but not always those of about 10%.", "The remaining notes are on the crystal's structure and ground state.", "The crystal's relaxation moved far from the starting structure.", "Its volume ends 10% smaller than in the measured structure from which it began. The calculation leaves out thermal and zero-point expansion."]}, "run_times": {"this_property": ["r²SCAN+rVV10 single point with electric field gradients (76 atoms, 72 k-points): 54 s on 16 vCPUs (Intel Xeon).", "r²SCAN+rVV10 single point (76 atoms, 72 k-points): 79 s on 16 vCPUs (Intel Xeon).", "Together these used 35 vCPU-minutes."]}}